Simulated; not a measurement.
{"formula": "Rh2AuZn9", "space_group": "P4/mmm", "property": "electric field gradients and quadrupole couplings", "method": {"name": "r²SCAN", "program": "dft", "known_error": "These runs use's own PAW data, which differ from the ground state's."}, "notes": ["The gradients are for atoms at rest. Vzz is the tensor's principal value of largest size. A coupling is the size of eQVzz/h, for the isotope's tabulated quadrupole moment Q (Stone, IAEA, INDC(NDS)-0833, 2021). A site's number counts its element's sites in the structure's order.", "Spin–orbit coupling is left out, which can move the gradients at and beside Au. In our tests it moved some heavy elements' by next to nothing, and Bi's in Bi₂Se₃ by over half."], "caution": "Some of these results are doubtful; see the notes after them.", "structure": {"cell": {"a": 3.805, "c": 11.539}, "sites": [["Rh", "2g", 0, 0, 0.342], ["Au", "1a", 0, 0, 0], ["Zn", "1c", 0.5, 0.5, 0], ["Zn", "2e", 0, 0.5, 0.5], ["Zn", "2h", 0.5, 0.5, 0.3347], ["Zn", "4i", 0, 0.5, 0.1765]], "relaxed_in": "r²SCAN", "starting_structure": "a calculated one from the Alexandria database"}, "values": {"sites": {"Rh": {"Vzz_1e21_V_per_m2": -0.67, "asymmetry": 0.0}, "Au": {"Vzz_1e21_V_per_m2": 2.78, "asymmetry": 0.0, "Vzz_axis": "along c", "isotope": "197Au", "quadrupole_coupling_size_MHz": 36.7, "highest_NQR_line_MHz": 18.4}, "Zn1": {"Vzz_1e21_V_per_m2": null}, "Zn2": {"Vzz_1e21_V_per_m2": 5.7, "asymmetry": 0.27, "isotope": "67Zn", "quadrupole_coupling_size_MHz": 16.8, "highest_NQR_line_MHz": 4.97}, "Zn3": {"Vzz_1e21_V_per_m2": 4.69, "asymmetry": 0.0, "isotope": "67Zn", "quadrupole_coupling_size_MHz": 13.8, "highest_NQR_line_MHz": 4.15}, "Zn4": {"Vzz_1e21_V_per_m2": 1.93, "asymmetry": 0.2, "isotope": "67Zn", "quadrupole_coupling_size_MHz": 5.69, "highest_NQR_line_MHz": 1.69}}}, "ground_state": {"method": "r²SCAN", "program": "dft", "energy_above_hull_meV_per_atom": 24, "magnetic_order": "none"}, "notes_on_the_results": {"notes": ["In 10²¹ V/m², Vzz comes out as +0.04 (asymmetry 0.00) at Zn1. That isn't given as a value, since it changes much with the k-points.", "At Au, a coarser mesh of k-points changes the gradient by 15%.", "By Löwdin's projections in the DFT code, Au's d orbitals hold 9.77 electrons, and dxy + dx²−y² − (dxz + dyz)/2 − dz² is −0.01, with z along the axis of Vzz. These counts move charge from anions to cations, so they compare only between sites with like neighbours, and to about 0.03 electron. A positive imbalance makes Vzz more positive, but uneven p orbitals, which aren't counted, often outweigh it.", "The gradient at Au is less sure than the known error says. Those of linear gold(I) were 11 to 38% too small, and those of square-planar gold(III) up to 1.9 mm/s off, most of all where the measured one is near zero.", "At Rh, Zn2, Zn3 and Zn4, a coarser mesh of k-points may change the gradient by up to a quarter, or by 0.04 × 10²¹ V/m² where it is small."]}, "run_times": {"this_property": ["r²SCAN single point with electric field gradients (12 atoms, 1,152 k-points): 53 s on 4 vCPUs (Intel Xeon).", "r²SCAN single point with electric field gradients on a coarser k-mesh as a check (12 atoms, 486 k-points): 55 s on 4 vCPUs (Intel Xeon).", "r²SCAN single point (12 atoms, 486 k-points): 28 s on 4 vCPUs (AMD EPYC).", "Together these used 9.1 vCPU-minutes."]}}